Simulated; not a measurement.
{"formula": "BaSnF4", "space_group": "P4/nmm", "property": "quasiparticle band gap", "method": {"name": "G₀W₀ from r²SCAN, without phonons or spin–orbit coupling, but for the values that name the coupling", "program": "dft", "known_error": "In our tests on 16 semiconductors with heavy atoms, none an oxide, G₀W₀ from r²SCAN missed the measured band gap by 0.2 eV on average without spin–orbit coupling, and by 0.13 with it."}, "notes": ["For the gap with spin–orbit coupling, each band edge is moved as the coupling moves it in r²SCAN.", "Excitons absorb light below this gap: in our calculations on halides by 0.1 eV in a network with a narrow gap, as in PbI₂, and by 0.5 to 2.3 eV where the gap is wide or the complexes are separate, as in NaCl, LiF and Cs₂TiBr₆.", "The DFT code gives the quasiparticle levels, and our own scripts extrapolate them in plane waves and k-points and interpolate them onto a denser mesh of k-points.", "Coordinates of k are in the reciprocal axes of the conventional cell."], "caution": "Some of these results are doubtful; see the notes after them.", "values": {"band_gap_eV": 5.83, "gap_type": "indirect", "valence_top_at": "near k = (0.29, 0.29, 0)", "conduction_bottom_at": "M", "least_direct_gap_eV": 5.94, "least_direct_gap_at": "M", "numerical_error_eV": 0.08, "quasiparticle_weight_at_valence_top": 0.81, "quasiparticle_weight_at_conduction_bottom": 0.83, "gap_between_the_same_states_in_r²SCAN_eV": 3.84, "gap_between_the_same_states_with_bare_exchange_eV": 10.3, "band_gap_with_spin_orbit_eV": 5.82, "least_direct_gap_with_spin_orbit_eV": 5.92}, "structure": {"origin_choice": 2, "cell": {"a": 4.307, "c": 10.822}, "sites": [["Ba", "2c", 0.25, 0.25, 0.1367], ["Sn", "2c", 0.25, 0.25, 0.6199], ["F", "2a", 0.75, 0.25, 0], ["F", "2c", 0.25, 0.25, 0.8116], ["F", "4f", 0.75, 0.25, 0.3186]], "relaxed_in": "r²SCAN+rVV10", "starting_structure": "a calculated one from the Materials Project"}, "ground_state": {"method": "r²SCAN+rVV10", "program": "dft", "energy_above_hull_meV_per_atom": 0, "band_gap_eV": 3.79, "band_gap_with_spin_orbit_eV": 3.77, "magnetic_order": "none"}, "notes_on_the_results": {"notes": ["G₀W₀ starts from r²SCAN without rVV10, whose gap on this structure is 3.83 eV.", "In r²SCAN+rVV10 the valence-band top is at a point near k = (0.26, 0.26, 0.5), where G₀W₀'s band is too near its own top to tell which is higher.", "On 36 k-points, with the screening and the empty bands cut off at 100 eV, G₀W₀'s gap is an unconverged 5.53 eV. Extrapolating the mesh, from 16 and 36 points, changes that by 0.00 eV. Extrapolating the basis, by runs with harder PAW files and cutoffs of up to 260 eV on a coarser mesh, and by a remainder that is fitted to higher cutoffs in small cells, changes it by +0.31 eV. The numerical error is about ±0.08 eV, mostly from the basis.", "Spin–orbit coupling changes r²SCAN's gap by under 0.02 eV."]}, "run_times": {"this_property": ["G₀W₀@r²SCAN quasiparticle energies with their ground state, 5 runs (12 atoms): from 9 s (4 k-points, 508 bands, 100 eV screening cutoff) to 61 s (4 k-points, 1,026 bands, 165 eV screening cutoff) on 4 vCPUs (AMD EPYC), summing to 2.7 min.", "G₀W₀@r²SCAN quasiparticle energies with their ground state (12 atoms, 4 k-points, 1,971 bands, 260 eV screening cutoff): 25 s on 16 vCPUs (AMD EPYC).", "r²SCAN+rVV10 single point with band energies, 2 runs (12 atoms, 64 k-points): 8 s (bands at 3 k-points) and 9 s (bands at 8 k-points) on 4 vCPUs (AMD EPYC).", "r²SCAN single point, 2 runs (12 atoms): 11 s (64 k-points) and 20 s (196 k-points) on 4 vCPUs (AMD EPYC).", "r²SCAN single point with band energies, 4 runs (12 atoms, 64 k-points): from 8 s (bands at 4 k-points) to 13 s (bands at 42 k-points) on 4 vCPUs (AMD EPYC), summing to 41 s.", "r²SCAN+SOC single point with band energies (12 atoms, 64 k-points, with a search for the band edges over many further k-points): 16 s on 16 vCPUs (AMD EPYC).", "r²SCAN single point with band energies (12 atoms, 64 k-points, bands at 2 k-points): 9 s on 4 vCPUs (AMD EPYC).", "Together these used 28 vCPU-minutes."]}}